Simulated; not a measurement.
{"material": "W(110) on LaAlO₃(10−14) (rhombohedral perovskite structure)", "family": "metal films on oxides and halides", "design": {"metal": "W(110)", "substrate": "LaAlO3(10-14)"}, "interface": "W(110) on LaAlO₃(10−14) (rhombohedral perovskite structure)", "metal_structure": "bcc", "model": "A clean film on a clean face, at 0 K. It is strained to a common cell with at least six of its atoms to a layer, and never to a smaller one or a multiple of that, even where the two lattices match, so it usually meets the face at many different sites. The work of adhesion is the work to part them, or twice the metal's surface energy if that is less. The contact angle follows from it by the Young–Dupré equation.", "method": "r²SCAN+rVV10 with PAW at 450 eV, in the DFT code. The learned potential PET-MAD searched for the face's reconstruction and the film's placing, and DFT relaxed the lowest that it found, with the ceramic's lower half held and the film's outer layers rigid. There is no dipole correction. Each material's crystal and surface energy, and an insulator's band edges, were calculated once beforehand, and aren't among this design's timed runs.", "check_against_measurements": {"summary": "The work of adhesion was compared with published wetting, mostly read at second hand (Harding 1970, Ogino 1973, Li 1992, Gladkikh 2015, and others). Nearly all is of liquid drops, whose works were divided by 0.78, the median ratio of the liquids' measured tensions to the calculated surface energies. On 46 pairs, changes were 0.73 J/m² off, against 0.84 for predicting none, but changes of substrate alone were no better than predicting none, and Fe, Co and Ni on silica came out about 1 J/m² too low. So the least change is supported only for a change of metal. A single contact angle, fitted to all pairs, does better, at 0.60. Pairs that reacted in the laboratory were left out, though some are allowed here, such as Ti on MgO. The angle was not scored, and the height and the barrier are unchecked. Three pairs that were found later, on Y₂O₃ and BaTiO₃, were missed by 0.4 to 0.6 J/m², and leave those figures nearly as they are. Only 16 of the listed crystals were compared, so the rest are unchecked, as are films of Sb, Bi and compounds.", "properties": {"work of adhesion": {"bar": "missed, with an error in a change of 0.73 J/m² where at most 0.45 was allowed, and 73% of signs right where 80% were needed", "least_change_taken_as_resolved": "0.8 J/m²"}}, "failed": {"a work of adhesion's change between two substrates": "an error in a change of 0.68 J/m², against a bar of 0.45 and 0.60 for predicting no change"}}, "work_of_adhesion_J_per_m2": 1.91, "work_to_part_J_per_m2": 1.91, "work_to_part_before_sides_relax_J_per_m2": 2.53, "work_to_part_by_PET_MAD_J_per_m2": 1.23, "given_back_as_sides_relax_J_per_m2": {"film": 0.12, "ceramic": 0.5}, "contact_angle_degrees": 121, "metal_surface_energy_J_per_m2": 3.91, "ceramic_surface_energy_mean_of_both_faces_J_per_m2": 1.85, "first_layer_above_highest_ceramic_atom_angstrom": 1.81, "first_layer_to_nearest_ceramic_atom": {"W–O": {"least_angstrom": 2.15, "mean_angstrom": 2.53, "film_atoms": 6, "film_atoms_near_the_least": 4, "near_means_within_angstrom": 0.35}, "W–La": {"least_angstrom": 3.22, "mean_angstrom": 3.58, "film_atoms": 6, "film_atoms_near_the_least": 4, "near_means_within_angstrom": 0.35}, "W–Al": {"least_angstrom": 3.01, "mean_angstrom": 3.59, "film_atoms": 6, "film_atoms_near_the_least": 2, "near_means_within_angstrom": 0.35}}, "in_the_top_angstrom_of_a_cell_of_the_bare_face": "4 O and 2 La", "area_angstrom2": 40.5, "film_principal_strains": [-0.0223, -0.0232], "angle_as_laid_between_film_shortest_in_plane_bond_and_face_shortest_repeat_degrees": 0.0, "k_mesh": [5, 4, 1], "electron_barrier_with_HSE06_edges_eV": 1.41, "ceramic_HSE06_gap_on_its_mesh_eV": 5.29, "barrier_range_over_the_middle_atoms_eV": 0.25, "barrier_definition": "The bulk's HSE06 conduction edge, lined up on the electrostatic potential at the slab's middle atoms, less the slab's r²SCAN+rVV10 Fermi level. The range is the span of those atoms' line-ups. That span is between single sites of a thin, relaxed slab, and isn't the mean's error. In 173 test designs the innermost atoms alone moved the mean by at most about 0.25 eV.", "bulk_HSE06_and_r2SCAN_edges_seconds_on_16_CPUs": 36, "crystals": ["LaAlO₃ is indexed in R-3c, with a = 5.353 Å, c = 13.077 Å, as DFT relaxed it. It started from the Crystallography Open Database's entry 1521190, which PET-MAD relaxed first."], "structure_relaxed_by_PET_MAD": {"cell_angstrom": [[-3.093, 4.37, 0.0], [-6.174, -4.37, 0.0], [0.0, 0.0, 29.801]], "elements": ["O", "O", "La", "Al", "Al", "La", "O", "O", "O", "O", "O", "O", "La", "La", "Al", "Al", "O", "O", "O", "O", "O", "O", "La", "La", "Al", "Al", "O", "O", "O", "O", "O", "O", "La", "Al", "La", "Al", "O", "O", "O", "O", "W", "W", "W", "W", "W", "W", "W", "W", "W", "W", "W", "W", "W", "W", "W", "W", "W", "W", "W", "W", "W", "W", "W", "W"], "positions_angstrom": [[-5.192, 0.827, 5.5], [-7.125, -2.988, 5.5], [-6.18, -1.087, 6.442], [-6.291, -4.184, 6.59], [-6.043, 2.012, 6.59], [-3.085, 1.086, 6.442], [-7.694, 1.06, 6.476], [-1.564, -1.055, 6.476], [-3.945, -1.035, 7.612], [-2.294, 3.178, 7.612], [-5.43, 1.244, 8.087], [-6.812, -3.35, 8.087], [-1.53, -1.082, 9.212], [-7.708, 1.101, 9.212], [-4.616, 0.005, 9.183], [-7.71, -2.17, 9.183], [-3.015, 1.014, 9.175], [-6.226, -0.996, 9.175], [-2.43, 3.291, 10.459], [-3.884, -1.201, 10.459], [-5.257, 1.106, 10.608], [-6.884, -3.141, 10.608], [-6.15, -1.077, 11.834], [-3.069, 1.114, 11.834], [-6.149, -4.355, 11.854], [-6.161, 2.203, 11.859], [-7.626, 1.006, 11.864], [-1.589, -0.982, 11.889], [-3.959, -1.065, 13.09], [-2.298, 3.193, 13.09], [-6.786, -3.305, 13.384], [-5.403, 1.249, 13.412], [-1.521, -1.037, 14.514], [-4.577, -0.028, 14.511], [-7.669, 1.08, 14.492], [-7.723, -2.131, 14.503], [-3.008, 1.022, 14.4], [-6.205, -0.978, 14.48], [-8.57, -1.035, 15.742], [-3.808, -1.164, 15.763], [-4.67, 2.12, 17.681], [-6.22, 4.35, 17.484], [-7.737, 2.161, 17.531], [-9.3, 0.047, 17.419], [-6.204, 0.026, 17.63], [-10.876, 2.149, 17.473], [-3.126, 2.178, 19.777], [-4.677, 4.376, 19.783], [-6.229, 2.192, 19.806], [-7.776, -0.007, 19.774], [-7.772, 4.342, 19.8], [-9.324, 2.16, 19.78], [-4.682, 2.177, 22.066], [-6.229, 4.362, 22.066], [-7.771, 2.177, 22.066], [-9.314, -0.008, 22.066], [-6.225, -0.008, 22.066], [-10.86, 2.177, 22.066], [-3.138, 2.177, 24.301], [-4.684, 4.362, 24.301], [-6.227, 2.177, 24.301], [-7.769, -0.008, 24.301], [-7.773, 4.362, 24.301], [-9.316, 2.177, 24.301]]}, "structure_relaxed_by_DFT": {"cell_angstrom": [[-3.093, 4.37, 0.0], [-6.174, -4.37, 0.0], [0.0, 0.0, 29.801]], "elements": ["O", "O", "La", "Al", "Al", "La", "O", "O", "O", "O", "O", "O", "La", "La", "Al", "Al", "O", "O", "O", "O", "O", "O", "La", "La", "Al", "Al", "O", "O", "O", "O", "O", "O", "La", "Al", "La", "Al", "O", "O", "O", "O", "W", "W", "W", "W", "W", "W", "W", "W", "W", "W", "W", "W", "W", "W", "W", "W", "W", "W", "W", "W", "W", "W", "W", "W"], "positions_angstrom": [[-5.192, 0.827, 5.5], [-7.125, -2.988, 5.5], [-6.18, -1.087, 6.442], [-6.291, -4.184, 6.59], [-6.043, 2.012, 6.59], [-3.085, 1.086, 6.442], [-7.694, 1.06, 6.476], [-1.564, -1.055, 6.476], [-3.945, -1.035, 7.612], [-2.294, 3.178, 7.612], [-5.43, 1.244, 8.087], [-6.812, -3.35, 8.087], [-1.53, -1.082, 9.212], [-7.708, 1.101, 9.212], [-4.616, 0.005, 9.183], [-7.71, -2.17, 9.183], [-3.015, 1.014, 9.175], [-6.226, -0.996, 9.175], [-2.43, 3.291, 10.459], [-3.884, -1.201, 10.459], [-5.257, 1.106, 10.608], [-6.884, -3.141, 10.608], [-6.156, -1.076, 11.845], [-3.071, 1.108, 11.848], [-6.151, -4.35, 11.868], [-6.16, 2.201, 11.871], [-7.623, 1.001, 11.844], [-1.596, -0.97, 11.866], [-3.97, -1.058, 13.076], [-2.3, 3.189, 13.077], [-6.779, -3.302, 13.375], [-5.4, 1.257, 13.39], [-1.516, -1.061, 14.562], [-4.571, -0.039, 14.484], [-7.675, 1.094, 14.543], [-7.736, -2.117, 14.473], [-3.01, 1.028, 14.394], [-6.216, -0.961, 14.48], [-8.564, -1.016, 15.733], [-3.815, -1.16, 15.75], [-4.683, 2.135, 17.696], [-6.239, 4.349, 17.498], [-7.72, 2.163, 17.581], [-9.294, 0.014, 17.468], [-6.19, -0.003, 17.631], [-10.872, 2.148, 17.481], [-3.12, 2.17, 19.788], [-4.67, 4.374, 19.79], [-6.216, 2.174, 19.82], [-7.762, -0.021, 19.78], [-7.757, 4.343, 19.81], [-9.311, 2.152, 19.791], [-4.672, 2.167, 22.078], [-6.218, 4.352, 22.078], [-7.761, 2.167, 22.078], [-9.303, -0.018, 22.078], [-6.214, -0.018, 22.078], [-10.85, 2.167, 22.078], [-3.128, 2.167, 24.314], [-4.674, 4.352, 24.314], [-6.216, 2.167, 24.314], [-7.759, -0.018, 24.314], [-7.762, 4.352, 24.314], [-9.305, 2.167, 24.314]]}, "run_times": ["search of a film's placings with PET-MAD (64 atoms): 46 s on 16 vCPUs (AMD EPYC).", "r²SCAN+rVV10 relaxation of a slab, 5 runs (24 to 64 atoms): 71 to 302 s each on 16 vCPUs (AMD EPYC, Intel Xeon).", "r²SCAN+rVV10 levels of a slab (64 atoms): 66 s on 16 vCPUs (Intel Xeon)."]}